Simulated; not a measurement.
{"formula": "KNa4Br5", "space_group": "C2/m", "property": "refractive index and optical absorption", "method": {"name": "r²SCAN+rVV10 by independent particles, moved to HSE06's gap, without excitons, local fields, phonons or spin–orbit coupling", "program": "dft", "known_error": "In our tests on 54 crystals with direct gaps over 1.2 eV, it missed the refractive index measured below the gap by 3% on average, while Abbe numbers were about a quarter too high, and absorption near the edge was often only half the measured."}, "notes": ["The onsets rest on HSE06's gap, which is too narrow in such halides, and leave out excitons, which lower a real edge and so take back part of that error. In our tests on five, that gap lay from 1.5 eV under the measured edge of absorption to 0.3 above it.", "The remaining notes are on the crystal's structure and ground state.", "The gap of a halide in r²SCAN+rVV10 is typically 25 to 35% too narrow, by our tests."], "caution": "Some of these results are doubtful; see the notes after them.", "structure": {"cell": {"a": 14.152, "b": 4.249, "c": 10.49, "beta": 119.52}, "sites": [["K", "2a", 0, 0, 0], ["Na", "4i", 0.2017, 0, 0.7928], ["Na", "4i", 0.4036, 0, 0.5995], ["Br", "2c", 0, 0, 0.5], ["Br", "4i", 0.2055, 0, 0.3139], ["Br", "4i", 0.3905, 0, 0.111]], "relaxed_in": "r²SCAN+rVV10", "starting_structure": "a calculated one from the Alexandria database"}, "values": {"refractive_index_at_long_wavelengths": 1.67, "electronic_permittivity": 2.81, "refractive_index_at_589_nm": 1.7, "birefringence_at_long_wavelengths": 0.001, "birefringence_at_589_nm": 0.002, "abbe_number": 37, "onset_of_direct_absorption_at_1_per_μm_eV": 5.47, "onset_above_band_gap_eV": 0.01, "onset_of_direct_absorption_at_10_per_μm_eV": 6.21, "direct_absorption_at_589_nm_per_μm": 0, "efficiency_of_an_ideal_solar_cell_0.5_μm_thick_by_direct_absorption_percent": 0.0}, "ground_state": {"method": "r²SCAN+rVV10", "program": "dft", "energy_above_hull_meV_per_atom": 14, "magnetic_order": "none"}, "notes_on_the_results": {"notes": ["Every transition is moved up by 0.53 eV, which makes the least direct gap 5.46 eV, as in HSE06. That is also its band gap.", "The transition across r²SCAN+rVV10's least direct gap, at Γ, is allowed: its Kane energy 2|p|²/m is 9.43 eV, as a mean over polarisations. That is summed over the 3 transitions within about 0.03 eV of the lowest.", "The polarisations' onsets lie close together: their spread, from where one reaches 1 per μm to where all do, is 0.01 eV.", "Up to 12 eV, the mean ε₂, smoothed by 0.1 eV, has peaks of 5.7 at 8.3 eV and 4.6 at 10.6 eV.", "Spin–orbit coupling, which is left out, narrows the least direct gap by 0.18 eV, and may move the onsets by as much."]}, "run_times": {"this_property": ["HSE06 single point with band energies (10 atoms, 24 k-points, bands at 3 k-points): 13 s on 16 vCPUs (Intel Xeon).", "r²SCAN+rVV10 single point with independent-particle optics (10 atoms, 81 k-points, 90 bands, k·p interpolation between the k-points): 70 s on 4 vCPUs (Intel Xeon).", "r²SCAN+rVV10 single point with independent-particle optics (10 atoms, 81 k-points, 1 k-point for the optics, 28 empty bands): 39 s on 4 vCPUs (Intel Xeon).", "Together these used 11 vCPU-minutes."]}}